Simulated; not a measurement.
{"formula": "Ba2ZnH6", "space_group": "Fm-3m", "property": "band gap", "method": {"name": "HSE06, without phonons or spin–orbit coupling, but for the values that name the coupling", "program": "dft", "known_error": "In our tests on 150 semiconductors to which it gave 1 to 4 eV, HSE06 missed the measured gap by 0.3 eV on average, and was up to about 1 eV too narrow in ionic ones."}, "values": {"band_gap_eV": 2.77, "gap_type": "direct", "valence_top_at": "X", "conduction_bottom_at": "X", "least_direct_gap_eV": 2.77, "band_gap_with_spin_orbit_eV": 2.77}, "structure": {"cell": {"a": 7.927}, "sites": [["Ba", "8c", 0.25, 0.25, 0.25], ["Zn", "4a", 0, 0, 0], ["H", "24e", 0.2291, 0, 0]], "relaxed_in": "r²SCAN", "starting_structure": "a calculated one from the Alexandria database"}, "ground_state": {"method": "r²SCAN", "program": "dft", "energy_above_hull_meV_per_atom": 38, "band_gap_eV": 2.18, "magnetic_order": "none"}, "notes_on_the_results": {"notes": ["Spin–orbit coupling doesn't change the gap in r²SCAN on this structure, and so is taken not to change HSE06's."]}, "run_times": {"this_property": ["HSE06 single point (9 atoms, 4×4×4 k-mesh): 10 s on 16 vCPUs (Intel Xeon).", "r²SCAN+SOC single point with band energies (9 atoms, 4×4×4 k-mesh, with a search for the band edges over many further k-points): 4 s on 16 vCPUs (Intel Xeon).", "Together these used 3.7 vCPU-minutes.", "Of these, the runs added for a study of the band edges with spin–orbit coupling (methods run: r²SCAN+SOC) used 64 vCPU-seconds.", "A calculation may also rest on runs that weren't added for it."]}}